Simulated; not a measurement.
{"formula": "BiCu3O2(SeO3)2I", "space_group": "Pmmn", "property": "relaxed structure and formation energy", "method": {"name": "r²SCAN+U+rVV10 (U = 3 eV on Cu)", "program": "dft", "known_error": "On oxides, oxysalts and halides of mono- and divalent Cu in our tests, each left out of the fit of its elements' energies, it missed measured formation enthalpies by 0.02 eV per atom on average. Its competing phases and elements may have used any of our builds. Put on one zero, their energies agreed within 0.13 meV per atom in nine of ten, but about one magnetic run in fifty ended in another state."}, "notes": ["A learned potential took the relaxation's first steps, and DFT finished it. No distortion of lower symmetry was looked for, except any that an order of spins or orbitals brings, so the crystal may be unstable against one.", "The values with spin–orbit coupling rest on a further run, with no atom moved and the spins started along c. All the others leave it out. In our tests on four compounds of Pb, formation energies lay 0.12 eV per atom below measured enthalpies on average without the coupling, and 0.03 below with it.", "The hull is built from a list of measured and predicted phases of these elements, in the same method. Most of those were relaxed by a learned potential and then loosely by DFT, which in a few left the potential's cell as it was.", "The energies of the metals with a U, and of O₂, F₂ and Cl₂, each have a shift that is fitted to measured formation enthalpies.", "A label such as Cu1 counts that element's sites, in the structure's order.", "Our list of phases has no other structure of this formula, so none was compared.", "In our tests on ten oxides and oxychlorides of divalent Cu, the gap in r²SCAN with a U missed measured ones by 0.4 eV on average, and was from 1.0 too narrow to 0.4 too wide.", "With spin–orbit coupling a gap in r²SCAN+U+rVV10 is usually too narrow, so it needn't be nearer the real one than the gap without.", "r²SCAN+U+rVV10 can choose the wrong magnetic order, or give one to a crystal that really has none.", "Where Cu is beyond divalent, the gap and the moments can be false: r²SCAN with a U gave both to LaCuO₃, whose films are paramagnetic metals (Wang et al., arXiv:2504.07369, 2025)."], "caution": "Some of these results are doubtful; see the notes after them.", "values": {"formation_energy_eV_per_atom": -0.95, "energy_above_hull_meV_per_atom": 0, "band_gap_eV": 1.2, "gap_is_direct": false, "least_direct_gap_eV": 1.31, "density_g_per_cm3": 5.96, "volume_Å3_per_atom": 15.08, "magnetic_order": "ferromagnetic", "kind_of_order_is_decided_in_this_method": false, "net_moment_μB_per_formula_unit": 3.0, "formation_energy_with_spin_orbit_eV_per_atom": -0.915, "band_gap_with_spin_orbit_eV": 1.08, "dimensions_of_bonding": 2, "is_polar": false, "nearest_neighbours_Å": {"Se–O": 1.69, "Cu–O": 1.94, "Bi–O": 2.26, "Cu–I": 3.14}, "neighbours": {"Bi": "8 O (2 at 2.26, 4 at 2.46 and 2 at 2.86 Å)", "Cu1 and Cu2": "4 O at 1.94 to 1.98 Å and 2 I at 3.14 to 3.20 Å [CuO₄I₂ octahedron, uneven bonds, angles 82 to 97°]", "Se": "3 O (1 at 1.69 and 2 at 1.72 Å) [SeO₃ trigonal pyramid]", "I": "6 Cu (4 at 3.14 and 2 at 3.20 Å)", "O1": "3 Cu (2 at 1.94 and 1 at 1.96 Å) and 1 Bi at 2.26 Å", "O2": "1 Se at 1.69 Å, 1 Cu at 1.97 Å (Se–O–Cu 126°) and 1 Bi at 2.86 Å", "O3": "1 Se at 1.72 Å, 1 Cu at 1.98 Å (Se–O–Cu 126°) and 1 Bi at 2.46 Å"}, "shortest_distances_of_other_pairs_Å": {"Cu–Cu": 3.18, "Cu–Se": 3.25, "Bi–Cu": 3.28}, "lowest_mixture_of_other_formulas": [{"formula": "Bi2(SeO3)3", "space_group": "P2_1/c", "share_of_atoms": 0.467, "formation_energy_eV_per_atom": -1.139, "structure_is_from": "the Materials Project"}, {"formula": "CuO", "space_group": "C2/c", "share_of_atoms": 0.267, "formation_energy_eV_per_atom": -0.818, "structure_is_from": "the Materials Project"}, {"formula": "CuSeO3", "space_group": "Pbca", "share_of_atoms": 0.167, "formation_energy_eV_per_atom": -0.875, "structure_is_from": "the Materials Project"}, {"formula": "Cu4I5", "space_group": "I-4", "share_of_atoms": 0.075, "formation_energy_eV_per_atom": -0.343, "structure_is_from": "OQMD"}, {"formula": "I2", "share_of_atoms": 0.025}], "energy_above_that_mixture_meV_per_atom": -29}, "structure": {"origin_choice": 2, "cell": {"a": 6.367, "b": 9.714, "c": 7.314}, "sites": [["Bi", "2a", 0.25, 0.25, 0.2424], ["Cu", "2a", 0.25, 0.25, 0.7944], ["Cu", "4c", 0, 0, 0], ["Se", "4e", 0.25, 0.5555, 0.6116], ["I", "2b", 0.25, 0.75, 0.1648], ["O", "4e", 0.25, 0.1138, 0.992], ["O", "4e", 0.25, 0.1174, 0.591], ["O", "8g", 0.0406, 0.5834, 0.7549]], "relaxed_in": "r²SCAN+U+rVV10 (U = 3 eV on Cu)", "before_relaxation": {"source": "a calculated one from the Materials Project", "space_group": "Pmmn", "origin_choice": 2, "cell": {"a": 6.467, "b": 9.824, "c": 7.448}, "sites": [["Bi", "2a", 0.25, 0.25, 0.2413], ["Cu", "2a", 0.25, 0.25, 0.7952], ["Cu", "4c", 0, 0, 0], ["Se", "4e", 0.25, 0.5567, 0.6154], ["I", "2b", 0.25, 0.75, 0.1708], ["O", "4e", 0.25, 0.1143, 0.9918], ["O", "4e", 0.25, 0.1173, 0.5931], ["O", "8g", 0.0394, 0.5851, 0.7591]]}}, "notes_on_the_results": {"notes": ["Through its 8 O, Bi shares edges with 6 Cu, and corners with 6 Se. Through its 2 I and 4 O, each Cu shares edges with 2 Bi and 4 Cu, and corners with 6 Cu (Cu–I–Cu 101 to 169°) and 2 Se. Through its 3 O, Se shares corners with 3 Bi and 3 Cu.", "The strongest bonds, judged by their lengths, form layers, and the shortest contact between those is Bi–O at 2.86 Å.", "The formation energy is relative to rhombohedral Bi, Cu's fitted energy, trigonal Se, solid I₂ and O₂'s fitted energy.", "The relaxed crystal is itself among the listed phases, one from the Materials Project, and the Materials Project or the COD lists a sample in its space group.", "The magnetic order is undecided, since the lowest states are too close to rank with confidence.", "The gap depends on the order: in r²SCAN+U+rVV10 and on the same k-points, another state, with opposed spins and no net moment, has a gap that is 0.07 eV wider.", "Occupations of the d shells' natural orbitals, out of 1 for each spin, with U = 3 eV on Cu: Cu1, majority 1.00 × 3, 0.99 × 2 and minority 1.00 × 2, 0.99, 0.98, 0.35; Cu2, majority 1.00 × 3, 0.99 × 2 and minority 1.00 × 2, 0.99, 0.98, 0.35.", "The electrons with a U may settle in several states, and this is the lowest that a search found in this cell.", "The band gap is indirect, from Γ to the zone-boundary point k = (0, 0, 0.5). Both edges of the gap belong to the minority spin. The least direct gap within one spin lies at Γ. Here k is in the reciprocal axes of the conventional cell.", "Its band edges weren't searched for again with spin–orbit coupling, so its gap with that may be too wide."]}, "run_times": {"relaxation_and_ground_state": ["The learned potential PET-MAD, first guess at the structure, which DFT may not use (30 atoms): 15 s on 4 vCPUs (AMD EPYC).", "r²SCAN+U+rVV10 single point, 21 runs (spin-polarised): from 12 s (30 atoms, 24 k-points, light settings) to 38 s (60 atoms, 12 k-points, light settings) on 16 vCPUs (AMD EPYC), summing to 7.1 min.", "r²SCAN+U+rVV10 single point, 3 runs (30 atoms, light settings): from 21 s (24 k-points) to 37 s (18 k-points, spin-polarised) on 4 vCPUs (AMD EPYC), summing to 91 s.", "r²SCAN+U+rVV10 search for the lowest filling of the orbitals, 2 runs (30 atoms, 8 k-points, spin-polarised, light settings): 58 s to 6.9 min each on 4 vCPUs (AMD EPYC).", "r²SCAN+U+rVV10 relaxation, 4 runs (spin-polarised): from 38 s (30 atoms, 90 k-points, 2 steps) to 67 s (60 atoms, 48 k-points, 2 steps) on 16 vCPUs (AMD EPYC), summing to 3.2 min.", "r²SCAN+U+rVV10 single point with band energies, 3 runs (30 atoms, spin-polarised): from 22 s (18 k-points, bands at 15 k-points) to 55 s (96 k-points, bands at 58 k-points) on 16 vCPUs (AMD EPYC), summing to 1.9 min.", "r²SCAN+U+rVV10+SOC single point with band energies (30 atoms, 18 k-points, bands at 15 k-points): 56 s on 16 vCPUs (AMD EPYC).", "Together these used 4.1 vCPU-hours."]}}